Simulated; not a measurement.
{"material": "amorphous SiO₂/largely crystalline HfO₂ with an oxide layer of 50% Ba and 50% In", "family": "dipole layers between amorphous silica and largely crystalline hafnia", "design": {"dopant": "In", "codopant": "Ba", "share": 50}, "added_cations_1e14_per_cm2": {"Ba": 3.63, "In": 3.63}, "method": "Learned potentials made this structure. NEP89 quenched the two films, and PET-MAD relaxed them, and then, with every mass set to 25 u, melted the middle of the stack at 5000 K, held it at 3200 K for 4.5 ps, cooled it to 1400 K in 9 ps and then to 100 K, and relaxed it. r²SCAN at 500 eV (PAW, Γ point, dipole correction) then relaxed it for up to 12 steps, towards 0.12 eV/Å. Atoms tagged 0 stayed where the potentials put them, and those tagged 2 moved as one body. The undoped stacks' and crystalline oxides' values were calculated beforehand in the DFT code, with the same PAW files. A threshold shift is the vacuum step of a blank, which is the same stack with a layer of HfO₂, less this stack's.", "check_against_measurements": "This method missed its check: for six elements, differences between mean shifts were 0.32 V off, where 0.25 was allowed and predicting no change gives 0.44. That supports a large change's direction, and not its size. The other quantities are unchecked. No measured shift was compared for Ba. No measured shift was compared for In.", "limits": "There is no silicon channel, gate metal or fixed charge, and the layer was put at the interface by hand. The potentials have no explicit long-range electrostatics. PET-MAD's energies favour large dipoles more than r²SCAN's do, so it probably exaggerates differences between layers. The slab's free faces can set its gap. The melt's height is fixed by an assumed volume for each oxide, which the added thickness mostly repeats.", "note": "This is one small glass. Its step scatters from glass to glass by 0.6 to 1.2 V, depending on the layer, so only the mean of many is a prediction. A state's shares are as the DFT code divides it among the atoms, and another division would give other shares.", "zero_of_the_shifts": "The blank only adds HfO₂ to HfO₂, which should shift nothing, yet its vacuum step lies 0.26 ± 0.05 V from that of the stack with no layer, for an unknown cause. So the zero of these shifts is unsure by about that much, and those from the blank were mostly more negative than the measured ones.", "threshold_shift_of_all_cells_V": {"mean": -0.942, "standard_error": 0.076, "cells": 127, "mean_from_the_stack_with_no_layer": -0.672}, "r2SCAN": {"vacuum_step_hafnia_less_silica_eV": -0.21, "slab_gap_eV": 3.526, "highest_filled_state_shares": {"Si": 0.0, "O": 0.95, "Hf": 0.05, "In": 0.0, "Ba": 0.0}, "lowest_empty_state_shares": {"Si": 0.06, "O": 0.6, "Hf": 0.05, "In": 0.26, "Ba": 0.03}, "threshold_shift_V": -0.752, "largest_force_left_eV_per_angstrom": 0.116, "dopants": {"Ba": {"effective_coordination_number": 5.27, "oxygen_bond_angstrom": 2.643, "share_of_its_oxygens_on_Si": 0.6, "share_of_its_oxygens_on_Hf": 0.4}, "In": {"effective_coordination_number": 4.52, "oxygen_bond_angstrom": 2.085, "share_of_its_oxygens_on_Si": 0.5, "share_of_its_oxygens_on_Hf": 0.5}}, "Si_O_Si_bridges": 42, "oxygens_on_one_Si": 12, "O_O_bonds": 0}, "structure_from_the_learned_potentials": {"cell_angstrom": [10.5, 10.5, 29.0], "elements": "Si O Si O O Si Si O Si O O O O Si O Si O O O O Si O Si O O Si Si Si O O O O Si O O Si O O O Si O O O Si O Si O O O O O O O Si Si O O O O O O O Si Si Si O Si O O Si O O Hf Hf Hf Hf Hf O O O Hf Hf O Hf Hf O O O O O O Hf O O O O O O Hf Hf O Hf O O O O O O Hf O O O Hf O Hf O Hf Hf O O O O O Hf O Hf O O O O O Hf Hf O Hf Hf O O O O O O O O In In Ba O O O O Ba O In Ba O O O O Ba O In", "tags": "111100101001000000000101111000010101001010100010101100110001111111110011222122222111221121121212111112121112121222121121221212121221122121112122111111111111111111", "positions_angstrom": [[7.868, 5.172, 8.611], [6.463, 4.336, 12.365], [0.442, 9.429, 12.15], [10.32, 7.888, 12.492], [0.617, 8.298, 5.626], [5.634, 7.336, 8.307], [5.127, 4.362, 13.395], [6.863, 6.361, 8.756], [9.381, 7.273, 11.244], [8.092, 10.269, 7.702], [0.619, 5.64, 5.762], [5.074, 7.833, 9.73], [3.835, 1.949, 5.136], [0.667, 4.243, 6.592], [4.625, 6.351, 7.481], [8.202, 0.136, 6.108], [4.425, 3.103, 7.377], [7.179, 9.641, 5.296], [0.771, 4.534, 8.19], [8.822, 2.155, 8.337], [4.677, 1.736, 8.216], [5.11, 5.66, 14.322], [8.435, 2.931, 6.97], [1.494, 9.672, 13.345], [5.115, 2.96, 14.23], [2.377, 4.563, 11.628], [2.602, 1.762, 10.489], [1.352, 7.004, 6.222], [7.817, 1.752, 5.985], [5.42, 7.312, 5.134], [9.778, 3.491, 6.27], [2.884, 9.234, 9.249], [3.579, 0.453, 5.779], [6.812, 4.138, 16.429], [2.006, 3.444, 6.159], [2.699, 8.54, 13.805], [9.753, 10.49, 5.628], [1.272, 7.04, 7.856], [3.34, 8.135, 12.375], [5.799, 8.831, 5.701], [4.047, 1.828, 9.696], [2.869, 7.014, 5.674], [9.043, 3.773, 12.363], [7.788, 0.97, 8.751], [6.238, 1.427, 8.54], [0.658, 9.84, 6.124], [7.946, 4.432, 10.065], [2.009, 0.063, 5.569], [9.214, 5.912, 8.076], [0.725, 9.852, 7.733], [7.984, 0.558, 10.279], [0.763, 9.323, 10.564], [3.978, 0.544, 7.357], [3.627, 3.347, 5.982], [10.321, 4.085, 13.425], [1.543, 1.068, 9.468], [5.976, 8.555, 7.294], [4.214, 4.76, 5.383], [7.401, 4.099, 7.493], [1.132, 4.734, 12.671], [1.822, 7.481, 14.694], [2.027, 3.216, 10.808], [7.888, 4.688, 11.67], [0.226, 6.02, 8.655], [8.302, 10.048, 11.51], [3.76, 4.34, 12.462], [1.47, 9.979, 9.179], [8.334, 6.243, 11.888], [4.566, 9.791, 5.218], [4.319, 6.324, 5.878], [10.398, 6.6, 10.162], [2.452, 5.707, 10.519], [6.873, 4.404, 22.334], [9.46, 2.65, 23.432], [4.21, 9.653, 23.425], [2.736, 4.398, 18.628], [9.462, 9.65, 23.43], [8.313, 0.904, 23.858], [5.464, 6.151, 21.849], [2.742, 6.152, 22.045], [1.626, 4.404, 22.336], [5.361, 6.224, 19.662], [1.331, 5.781, 18.122], [0.043, 2.668, 19.639], [9.459, 6.149, 23.432], [5.504, 4.406, 23.808], [6.607, 9.752, 18.137], [1.403, 4.327, 20.248], [0.254, 7.905, 23.798], [4.145, 7.78, 19.673], [4.127, 4.478, 20.09], [1.626, 7.904, 22.328], [6.954, 6.149, 18.159], [8.312, 4.404, 23.86], [4.091, 9.74, 17.949], [0.253, 4.399, 23.806], [9.276, 7.302, 19.037], [4.112, 0.902, 19.826], [5.186, 9.828, 16.269], [2.803, 0.984, 18.252], [1.422, 0.942, 20.162], [6.875, 7.898, 22.33], [9.76, 5.197, 14.44], [2.739, 2.655, 22.048], [6.545, 2.4, 18.286], [9.424, 4.494, 19.502], [6.638, 0.862, 20.261], [0.215, 2.646, 21.85], [5.201, 2.639, 19.808], [7.994, 6.149, 22.038], [6.618, 7.928, 20.177], [5.461, 2.661, 21.849], [6.877, 0.903, 22.33], [2.739, 9.654, 22.037], [0.213, 9.787, 19.629], [5.502, 0.905, 23.797], [7.956, 0.834, 18.707], [5.236, 9.494, 19.718], [8.313, 7.896, 23.858], [9.139, 9.736, 18.252], [7.989, 2.655, 22.044], [3.063, 7.907, 23.855], [9.048, 2.488, 18.084], [4.21, 2.655, 23.435], [4.229, 5.72, 17.785], [1.624, 0.903, 22.331], [1.515, 2.698, 18.201], [3.063, 0.902, 23.856], [6.471, 0.77, 15.847], [0.212, 9.654, 21.844], [5.504, 7.904, 23.801], [7.964, 8.064, 17.759], [7.745, 4.135, 18.348], [3.062, 4.406, 23.866], [4.212, 6.154, 23.434], [0.166, 6.156, 19.719], [5.462, 9.649, 21.842], [6.09, 8.013, 16.325], [1.168, 7.981, 20.145], [9.415, 0.952, 20.082], [0.219, 6.148, 21.851], [4.038, 2.892, 18.066], [0.253, 0.898, 23.804], [7.986, 9.65, 22.048], [5.75, 5.963, 16.249], [10.298, 7.082, 14.763], [8.034, 1.778, 14.116], [1.374, 10.082, 18.009], [2.923, 0.925, 11.799], [9.705, 10.474, 12.282], [6.671, 4.297, 20.081], [5.009, 10.085, 11.215], [9.027, 7.758, 16.13], [5.374, 2.541, 16.344], [2.503, 7.831, 17.384], [8.524, 8.582, 10.797], [3.728, 1.097, 16.316], [3.783, 9.258, 14.776], [0.09, 2.667, 14.092], [2.459, 1.722, 14.177], [7.149, 10.239, 12.57], [3.129, 7.544, 10.368]]}, "structure_after_r2SCAN": {"cell_angstrom": [10.5, 10.5, 29.0], "elements": "Si O Si O O Si Si O Si O O O O Si O Si O O O O Si O Si O O Si Si Si O O O O Si O O Si O O O Si O O O Si O Si O O O O O O O Si Si O O O O O O O Si Si Si O Si O O Si O O Hf Hf Hf Hf Hf O O O Hf Hf O Hf Hf O O O O O O Hf O O O O O O Hf Hf O Hf O O O O O O Hf O O O Hf O Hf O Hf Hf O O O O O Hf O Hf O O O O O Hf Hf O Hf Hf O O O O O O O O In In Ba O O O O Ba O In Ba O O O O Ba O In", "tags": "111100101001000000000101111000010101001010100010101100110001111111110011222122222111221121121212111112121112121222121121221212121221122121112122111111111111111111", "positions_angstrom": [[7.908, 5.21, 8.56], [6.6, 4.251, 12.204], [0.521, 9.436, 12.072], [10.367, 7.916, 12.416], [0.617, 8.298, 5.626], [5.634, 7.336, 8.307], [5.19, 4.422, 13.101], [6.863, 6.361, 8.756], [9.389, 7.301, 11.212], [8.092, 10.269, 7.702], [0.619, 5.64, 5.762], [5.084, 7.841, 9.715], [3.835, 1.949, 5.136], [0.667, 4.243, 6.592], [4.625, 6.351, 7.481], [8.202, 0.136, 6.108], [4.425, 3.103, 7.377], [7.179, 9.641, 5.296], [0.771, 4.534, 8.19], [8.822, 2.155, 8.337], [4.677, 1.736, 8.216], [5.232, 5.753, 13.975], [8.435, 2.931, 6.97], [1.566, 9.65, 13.273], [4.998, 3.061, 13.968], [2.431, 4.622, 11.426], [2.615, 1.757, 10.451], [1.352, 7.004, 6.222], [7.817, 1.752, 5.985], [5.42, 7.312, 5.134], [9.778, 3.491, 6.27], [2.938, 9.263, 9.124], [3.579, 0.453, 5.779], [7.13, 4.097, 15.93], [2.006, 3.444, 6.159], [2.813, 8.52, 13.609], [9.753, 10.49, 5.628], [1.272, 7.04, 7.856], [3.299, 8.084, 12.138], [5.799, 8.831, 5.701], [4.063, 1.866, 9.689], [2.869, 7.014, 5.674], [9.231, 3.876, 12.261], [7.788, 0.97, 8.751], [6.238, 1.427, 8.54], [0.658, 9.84, 6.124], [8.102, 4.473, 9.99], [2.009, 0.063, 5.569], [9.24, 5.956, 8.002], [0.725, 9.852, 7.733], [7.995, 0.581, 10.277], [0.841, 9.311, 10.491], [3.978, 0.544, 7.357], [3.627, 3.347, 5.982], [10.51, 4.201, 13.314], [1.573, 1.091, 9.399], [5.976, 8.555, 7.294], [4.214, 4.76, 5.383], [7.401, 4.099, 7.493], [1.284, 4.909, 12.551], [2.017, 7.446, 14.531], [2.014, 3.189, 10.817], [8.014, 4.714, 11.589], [0.238, 6.015, 8.654], [8.355, 10.056, 11.482], [3.92, 4.508, 12.059], [1.526, 10.001, 9.13], [8.333, 6.29, 11.859], [4.566, 9.791, 5.218], [4.319, 6.324, 5.878], [10.377, 6.593, 10.139], [2.37, 5.677, 10.217], [7.259, 4.388, 21.888], [9.846, 2.634, 22.986], [4.596, 9.637, 22.979], [3.071, 4.364, 18.199], [9.848, 9.634, 22.984], [8.699, 0.888, 23.412], [5.85, 6.135, 21.403], [3.128, 6.136, 21.598], [2.012, 4.388, 21.89], [5.693, 6.175, 19.234], [1.656, 5.711, 17.662], [0.398, 2.652, 19.187], [9.845, 6.133, 22.985], [5.89, 4.39, 23.362], [6.9, 9.826, 17.678], [1.761, 4.3, 19.802], [0.64, 7.889, 23.352], [4.522, 7.759, 19.314], [4.475, 4.452, 19.676], [2.013, 7.888, 21.882], [7.234, 6.072, 17.709], [8.698, 4.388, 23.414], [4.382, 9.721, 17.608], [0.639, 4.383, 23.36], [9.603, 7.065, 18.392], [4.486, 0.902, 19.445], [5.458, 9.841, 15.904], [3.13, 0.942, 17.907], [1.812, 0.923, 19.72], [7.261, 7.882, 21.884], [9.941, 5.252, 14.377], [3.125, 2.639, 21.602], [6.904, 2.416, 17.859], [9.762, 4.405, 19.099], [7.012, 0.853, 19.824], [0.601, 2.63, 21.404], [5.568, 2.637, 19.388], [8.38, 6.133, 21.592], [7.034, 7.932, 19.639], [5.847, 2.645, 21.403], [7.263, 0.887, 21.884], [3.125, 9.638, 21.591], [0.566, 9.78, 19.213], [5.888, 0.889, 23.351], [8.316, 0.828, 18.289], [5.591, 9.498, 19.301], [8.699, 7.88, 23.412], [9.408, 9.623, 18.009], [8.375, 2.639, 21.597], [3.449, 7.891, 23.409], [9.405, 2.445, 17.585], [4.596, 2.639, 22.988], [4.546, 5.673, 17.39], [2.01, 0.887, 21.884], [1.858, 2.67, 17.741], [3.449, 0.886, 23.41], [6.711, 0.8, 15.435], [0.598, 9.638, 21.398], [5.89, 7.888, 23.355], [8.146, 8.042, 17.439], [8.107, 4.118, 17.897], [3.448, 4.39, 23.419], [4.598, 6.138, 22.988], [0.495, 6.097, 19.258], [5.848, 9.633, 21.396], [6.244, 7.984, 16.047], [1.465, 7.946, 19.661], [9.791, 0.972, 19.644], [0.605, 6.132, 21.405], [4.374, 2.852, 17.668], [0.639, 0.882, 23.358], [8.372, 9.634, 21.602], [6.047, 5.936, 15.838], [10.489, 7.146, 14.623], [8.402, 1.823, 13.966], [1.669, 10.079, 17.565], [2.918, 0.854, 11.714], [9.794, 10.497, 12.185], [7.041, 4.29, 19.642], [5.044, 10.005, 11.294], [9.051, 7.965, 15.684], [5.641, 2.549, 15.95], [2.873, 7.786, 17.079], [8.57, 8.614, 10.729], [4.042, 1.035, 15.975], [4.004, 9.243, 14.426], [0.313, 2.773, 13.936], [2.565, 1.72, 14.066], [7.239, 10.211, 12.573], [3.092, 7.512, 10.15]]}, "run_times": ["melt and quench of 2 cells with the learned potential PET-MAD, 64 runs (162 atoms): 2,210 to 11,181 s each on 4 vCPUs (AMD EPYC, Intel Xeon).", "r²SCAN relaxation, 127 runs (162 atoms): 112 to 1,257 s each on 16 vCPUs (AMD EPYC, Intel Xeon).", "HSE06 single point, 4 runs (162 atoms): 539 to 985 s each on 16 vCPUs (AMD EPYC, Intel Xeon)."]}